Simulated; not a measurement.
{"formula": "Mg13Pt2", "space_group": "P-1", "property": "Bader charges", "method": {"name": "r²SCAN, with Bader's analysis of the density", "program": "our DFT code", "known_error": "In our tests on over 100 crystals, our DFT code's and VASP's mean charges of an element differed by 0.01 e in the median, and by about 0.3 e at most, in perchlorates, where our DFT code's match a calculation with all the electrons."}, "notes": ["Sites are numbered by element in the order of the structure's list, and are given only where an element's atoms differ by 0.05 e or more.", "A Bader charge is not an oxidation state: in a salt it's usually smaller, and in an alloy it also counts how the atoms share the space.", "Our own script averages the atoms' charges, and gives any maximum of the density on a bond between two like atoms of a non-metal or metalloid to those atoms.", "Electrons between the atoms, as in an electride, count as an atom's unless the density has a maximum there.", "The values leave out spin–orbit coupling."], "values": {"mean_charges_e": {"Mg": 0.81, "Pt": -5.24}, "charges_of_unlike_sites_e": {"Mg1": 1.36, "Mg2": 1.2, "Mg3": 0.77, "Mg4": 0.58, "Mg5": -0.07, "Mg6": 0.73, "Mg7": 1.35}, "mean_basin_volumes_Å3": {"Mg": 15.0, "Pt": 61.3}}, "structure": {"cell": {"a": 5.993, "b": 7.305, "c": 8.061, "alpha": 67.45, "beta": 89.66, "gamma": 77.49}, "sites": [["Mg", "1a", 0, 0, 0], ["Mg", "2i", 0.0408, 0.5762, 0.6412], ["Mg", "2i", 0.1797, 0.0014, 0.653], ["Mg", "2i", 0.2256, 0.5735, 0.0252], ["Mg", "2i", 0.2909, 0.0878, 0.2602], ["Mg", "2i", 0.4314, 0.2274, 0.8664], ["Mg", "2i", 0.4763, 0.3443, 0.4323], ["Pt", "2i", 0.1899, 0.7223, 0.3093]], "relaxed_in": "r²SCAN", "starting_structure": "a calculated one from the Alexandria database"}, "ground_state": {"method": "r²SCAN", "program": "our DFT code", "energy_above_hull_meV_per_atom": 42, "magnetic_order": "none"}, "run_times": {"this_property": ["Our DFT code, r²SCAN single point with Bader charges (15 atoms, 294 k-points): 27 s on 16 vCPUs (AMD EPYC)."]}}